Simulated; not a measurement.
{"what": "the O 1s and Hf 4f XPS lines at a defect", "defect": "a dangling bond on O, backed by one Hf", "place": "2.0 Å into the amorphous HfO₂ from interface 1, monolayer MoS₂ under amorphous HfO₂", "stack": "amorphous HfO₂ on monolayer MoS₂", "series": ["XPS lines: the dangling bonds of one stack, in a stack of amorphous HfO₂ on monolayer MoS₂", "XPS lines: the dangling bond left at site 194 in a stack of amorphous HfO₂ on monolayer MoS₂, and in stacks of the same bonding, by the sheet's metal"], "model": "The clean cell has 198 atoms and is 12.7 × 11.0 Å in the plane. It repeats 6 Å of monolayer MoS₂ and 13 Å of amorphous HfO₂, with no vacuum. The periodic stack alternates unstrained monolayer MoS₂ with amorphous HfO₂, whose outermost O atoms are 11 Å apart, across van der Waals gaps. One S atom has a weak bond of 2.9 Å to an exposed Hf. The oxide's faces have 2.9 hydroxyl groups per nm². The oxide was melted and quenched alone, between flat walls, on the learned potential NEP89, and then annealed on the learned potential PET-MAD, while a restraint kept the film from polarising along the normal. This one was chosen from 8 that r²SCAN+rVV10 relaxed, by their energies, gaps, built-in fields and odd coordinations. r²SCAN+rVV10 aged it by keeping whichever of 252 local disturbances lowered it without ordering the glass further, and relaxed its atoms and its period. It is one model of many possible local structures.", "method": "XPS binding energies by ΔSCF in VASP 6.6.1, with plane waves to 420 eV and PAW potentials, in the screened hybrid HSE06, the meta-GGA r²SCAN and the GGA PBEsol, each self-consistent. A binding energy is the total energy with one core electron taken from one atom, less the ground state's, with the atoms held. The valence electrons relax about the hole. The hole is spherical and has no spin, and the other core electrons are frozen, so there are no multiplets, spin–orbit splittings, satellites or widths. The structures were relaxed beforehand in our DFT code's HSE06 with D3(BJ). The runs have the one k-point (¼, ¼, ¼). The electron leaves the cell, and the hole's periodic images are removed by this study's own solution of Komsa and Pasquarello's model, with the layers' calculated optical permittivities. That leaves a lone hole at its nearest interface, with the thick layer on each side going on for ever, and with any layer of under 8.5 Å between them as it is. No layer has free carriers. That model has 0.9 Å of vacuum on each side of the monolayer, which best fitted the calculated potential about holes in such stacks. The defect has the lowest form that a search found near its site, from starts that were built by rule or proposed by learned potentials. It's named as it was built, and its bonds show what it became. Only a few of the added and near atoms have a hole. Most near ones were picked for a bond to an added atom or for the largest change of their potential in our DFT code, so they aren't typical. Each charge has the spin that a search for lower electronic states found in our DFT code, and keeps it with the hole. Of the charges that stayed at the defect, those given are up to three that HSE06 has lowest as the Fermi level crosses the gap of monolayer MoS₂, with the one at its top, and the neutral one of a bare O vacancy. None under −4 was tried, and those over +4 only for some impurities and added protons. The defect's own images are removed by that model too, with static permittivities, and its cell is lined up with the clean stack at the far atoms. The PAW files are H, Hf_sv_GW, Mo_sv, O and S_GW. VASP's warning from BRMIX comes once, as a charged cell's run starts from neutral atoms' densities, and is harmless there. Where mixing didn't settle, a run went on by direct minimisation, and any error from FEXCP is that first try's.", "known_errors": "Against measurements, this study's HSE06 values (r²SCAN's at metals) were off on average by 0.32 eV (28.4%) in 55 shifts of atoms at interfaces or defects (with the right sign in 50 of the 51 of 0.3 eV or more), 0.33 eV (12.1%) in 16 shifts between layers (with the right sign in 16 of the 16 of 0.3 eV or more) and 0.42 eV (42% of a typical shift of 1 eV) in 38 lines counted from another element's or from a metal's Fermi level. Our marks are 25% with nine right signs in ten for each of the first two groups, and 0.5 eV for the third. By those, the first misses. Without GeO₂'s values, whose miss led us to change Ge's PAW file, the first group was 0.29 eV (26.6%) off, and the first misses. 49 more measured values have no calculated one. A measured peak's assignment to a bonding is itself often inferred, and some were measured on another shell, as Ga's and Ge's 3d. Of the shifts in the first two groups, O's 12 were 0.50 eV (32.1%) off. As a test of the frozen core, HSE06's shifts between gas molecules were set against all-electron ΔSCF in PySCF: O 1s was, on average over 15 shifts, 0.02 eV (1%) off; Hf 4f was, on average over 3 shifts, 0.29 eV (21%) too large. In r²SCAN, a cell of twice the area moved six shifts in three clean stacks by up to 0.04 eV (4% of a shift of 1 eV), and a 4 × 4 mesh of k-points by up to 0.01. A shift between two layers includes this model's interface dipole. Its error can only be judged from the band offsets, which have the functional's own error too. Over this study's defects the size checks average 0.02, 0.03 and 0.07 eV at charges 0, ±1 and ±2 (about 9, 3 and 6% of the initial-state changes), though far-reaching forms have none. At ±3 and ±4, where few have one, the correction for the defect's images averages 0.4 eV (25%). No higher charge has one, so those are the least sure. ", "notes": ["With the defect in charge +1, O121 lies 1.3 Å from its own site in the clean stack.", "No value is given where the hole pulls an empty level under the filled ones, and draws electrons into it, which sudden photoemission need not do. That is so in PBEsol for O121 in charge +1."], "conventions": "A shift is positive where the binding energy is higher, and counts from a layer's mean line in the clean stack: O 1s and Hf 4f from that of the amorphous HfO₂. A mean line is that of the layer's regular inner atoms, with their mean initial state and the mean screening of up to three of them. A shift's initial-state part is that of the core's Kohn–Sham level in the ground state, and its final-state part is the rest, which comes from how the hole is screened. Each binding energy is calculated as a difference from the same line in a gas, and put on an absolute scale by the measured O 1s at 539.9 eV in H₂O (as given in Huang, J. Chem. Theory Comput., 20, 7990, 2024). A shift uses no measured value. The valence edge of monolayer MoS₂ is the lone sheet's, at the layer's middle in the clean stack, in each functional's own bands, and a crystal's includes spin–orbit coupling. Its distance from this cell's last filled level is our DFT code's, with r²SCAN's for PBEsol. A measurement from the Fermi level is higher by that level's height over the edge. An IAO charge is an atom's charge in our DFT code's intrinsic atomic orbitals, in HSE06, without the hole. Atoms keep their numbers in the clean stack. A depth counts from the plane that divides two layers, which an interface's own atoms can lie on either side of. Interface 1 is monolayer MoS₂ under amorphous HfO₂. Interface 2 is monolayer MoS₂ over amorphous HfO₂. Added atoms follow the last. A change is an atom's binding energy with the defect, less its own in the clean stack. Places in Å count from the defect's centre, with z across the layers. A size check is what a cell of twice the area, relaxed again, would add to a line's initial-state part, going by the potential at that atom in our DFT code's HSE06. The values don't include it.", "mean_lines_of_the_clean_stack": [{"line": "Hf 4f", "layer": "amorphous HfO₂", "inner_atoms": 26, "of_which_a_hole_counts_in_the_mean": 3, "shift_eV": "the zero", "Hf 4f binding energy from the valence edge of monolayer MoS₂, less that of gaseous HfF₄ from the vacuum, eV": {"HSE06": -10.77, "r²SCAN": -10.34, "PBEsol": -10.14}, "standard_deviation_of_their_initial_state_shifts_in_PBEsol_eV": 0.25, "slope_of_the_layer's_initial_state_shifts_along_z_in_PBEsol_eV_per_nm": 0.07, "part of the line that is screening by the other layers, in the continuum model, eV": 0.0}, {"line": "O 1s", "layer": "amorphous HfO₂", "inner_atoms": 63, "of_which_a_hole_counts_in_the_mean": 3, "shift_eV": "the zero", "O 1s binding energy from the valence edge of monolayer MoS₂, eV": {"HSE06": 528.33, "r²SCAN": 528.68, "PBEsol": 529.02}, "standard_deviation_of_their_initial_state_shifts_in_PBEsol_eV": 0.26, "slope_of_the_layer's_initial_state_shifts_along_z_in_PBEsol_eV_per_nm": 0.07, "part of the line that is screening by the other layers, in the continuum model, eV": 0.0}], "the_same_atoms_in_the_clean_stack": [{"atom": "O121", "place": "1.4 Å into the amorphous HfO₂ from interface 1", "bonds_angstrom": {"H194": 0.969, "Hf79": 1.925}, "bond_angles_degrees": [124], "iao_charge": -0.77, "O 1s shift, eV": {"HSE06": 0.09, "r²SCAN": 0.14, "PBEsol": 0.03}, "parts_of_PBEsol's_shift_eV": {"initial_state": -0.53, "final_state": 0.56}}, {"atom": "Hf77", "place": "2.1 Å into the amorphous HfO₂ from interface 1", "bonds_angstrom": {"O183": 1.989, "O138": 1.996, "O168": 2.054, "O95": 2.098, "O139": 2.11}, "iao_charge": 1.57, "Hf 4f shift, eV": {"HSE06": -0.21, "r²SCAN": -0.22, "PBEsol": -0.18}, "parts_of_PBEsol's_shift_eV": {"initial_state": -0.18, "final_state": 0.0}}, {"atom": "O120", "place": "3.4 Å into the amorphous HfO₂ from interface 1", "bonds_angstrom": {"Hf88": 2.104, "Hf59": 2.126, "Hf53": 2.191, "Hf79": 2.719}, "iao_charge": -0.81, "O 1s shift, eV": {"HSE06": -0.33, "r²SCAN": -0.33, "PBEsol": -0.31}, "parts_of_PBEsol's_shift_eV": {"initial_state": -0.24, "final_state": -0.07}}], "with_the_defect": [{"charge": "+1", "net_spin_moment_mu_B": 0, "Fermi levels at which our DFT code's HSE06 has it lowest of the charges that stayed at the defect, in eV over the valence edge of monolayer MoS₂ where that layer comes nearest, in a gap of 2.12 eV": [0.0, 0.89], "place": "2.4 Å into the amorphous HfO₂ from interface 1", "new_bonds_angstrom": {"O120–O121": 1.44}, "atoms_with_a_hole": [{"atom": "O121", "which": "0.0 Å from the defect's centre", "place": "2.4 Å into the amorphous HfO₂ from interface 1", "bonds_angstrom": {"O120": 1.44, "Hf79": 2.022}, "bond_angles_degrees": [107], "iao_charge": -0.43, "O 1s shift, eV": {"HSE06": 1.84, "r²SCAN": 1.71}, "change_eV": {"HSE06": 1.75, "r²SCAN": 1.57}, "size_check_eV": -0.03}, {"atom": "Hf77", "which": "3.3 Å from the defect's centre", "place": "2.1 Å into the amorphous HfO₂ from interface 1", "bonds_angstrom": {"O183": 1.964, "O138": 1.998, "O168": 2.071, "O139": 2.105, "O95": 2.107}, "iao_charge": 1.58, "Hf 4f shift, eV": {"HSE06": -0.16, "r²SCAN": -0.18, "PBEsol": -0.15}, "parts_of_PBEsol's_shift_eV": {"initial_state": -0.14, "final_state": -0.01}, "change_eV": {"HSE06": 0.04, "r²SCAN": 0.04, "PBEsol": 0.03}, "parts_of_PBEsol's_change_eV": {"initial_state": 0.04, "final_state": -0.01}, "size_check_eV": 0.04}, {"atom": "O120", "which": "1.4 Å from the defect's centre", "place": "3.2 Å into the amorphous HfO₂ from interface 1", "bonds_angstrom": {"O121": 1.44, "Hf59": 2.294, "Hf88": 2.302, "Hf53": 2.319}, "iao_charge": -0.43, "O 1s shift, eV": {"HSE06": 2.8, "r²SCAN": 2.72, "PBEsol": 2.63}, "parts_of_PBEsol's_shift_eV": {"initial_state": 2.56, "final_state": 0.07}, "change_eV": {"HSE06": 3.13, "r²SCAN": 3.06, "PBEsol": 2.94}, "parts_of_PBEsol's_change_eV": {"initial_state": 2.8, "final_state": 0.14}, "size_check_eV": -0.05}], "near_atoms_angstrom": {"O121": [0.0, 0.0, 0.0], "O120": [0.57, -1.07, 0.79], "Hf79": [0.45, 1.74, 0.93], "O167": [2.28, 0.9, 0.89], "O183": [-1.62, -1.85, -0.92], "O100": [-0.28, 0.73, 2.61], "Hf53": [-0.34, -3.03, -0.05], "O141": [-1.49, 2.57, 0.98], "Hf59": [2.85, -1.1, 0.97], "Hf77": [-3.16, -0.79, -0.33], "Hf88": [0.01, -1.36, 3.0], "H191": [2.21, -2.09, -1.49], "O138": [-3.07, 1.1, -0.97], "O168": [-3.05, 0.02, 1.58], "O155": [2.17, -2.66, -0.71], "O170": [0.75, 3.48, -0.17], "O110": [-0.87, -2.95, 1.85]}, "PBEsol's initial-state changes of the near atoms' lines, with no hole, eV": {"O121 1s": 1.97, "O120 1s": 2.8, "Hf79 4f": 0.24, "O167 1s": 0.25, "O183 1s": -0.14, "O100 1s": 0.3, "Hf53 4f": 0.08, "O141 1s": 0.34, "Hf59 4f": 0.25, "Hf77 4f": 0.04, "Hf88 4f": 0.4, "O138 1s": 0.17, "O168 1s": 0.11, "O155 1s": 0.03, "O170 1s": 0.34, "O110 1s": 0.19}}, {"charge": "−1", "net_spin_moment_mu_B": 0, "Fermi levels at which our DFT code's HSE06 has it lowest of the charges that stayed at the defect, in eV over the valence edge of monolayer MoS₂ where that layer comes nearest, in a gap of 2.12 eV": [0.89, 2.12], "place": "2.0 Å into the amorphous HfO₂ from interface 1", "new_bonds_angstrom": {"Hf52–O143": 2.27, "Hf58–O159": 2.5, "Hf63–O168": 2.8, "Hf77–O121": 2.07}, "atoms_with_a_hole": [{"atom": "O121", "which": "0.0 Å from the defect's centre", "place": "2.0 Å into the amorphous HfO₂ from interface 1", "bonds_angstrom": {"Hf79": 1.886, "Hf77": 2.066}, "bond_angles_degrees": [144], "iao_charge": -0.73, "O 1s shift, eV": {"HSE06": -1.46, "r²SCAN": -1.39, "PBEsol": -1.34}, "parts_of_PBEsol's_shift_eV": {"initial_state": -1.24, "final_state": -0.1}, "change_eV": {"HSE06": -1.55, "r²SCAN": -1.53, "PBEsol": -1.36}, "parts_of_PBEsol's_change_eV": {"initial_state": -0.71, "final_state": -0.65}, "size_check_eV": -0.03}, {"atom": "Hf77", "which": "2.1 Å from the defect's centre", "place": "2.0 Å into the amorphous HfO₂ from interface 1", "bonds_angstrom": {"O138": 2.019, "O183": 2.024, "O168": 2.065, "O121": 2.066, "O95": 2.229, "O139": 2.461}, "iao_charge": 1.57, "Hf 4f shift, eV": {"HSE06": -0.42, "r²SCAN": -0.41, "PBEsol": -0.36}, "parts_of_PBEsol's_shift_eV": {"initial_state": -0.33, "final_state": -0.03}, "change_eV": {"HSE06": -0.21, "r²SCAN": -0.19, "PBEsol": -0.18}, "parts_of_PBEsol's_change_eV": {"initial_state": -0.15, "final_state": -0.03}, "size_check_eV": 0.0}, {"atom": "O120", "which": "2.7 Å from the defect's centre", "place": "3.4 Å into the amorphous HfO₂ from interface 1", "bonds_angstrom": {"Hf88": 2.09, "Hf59": 2.13, "Hf53": 2.221, "Hf79": 2.707}, "iao_charge": -0.8, "O 1s shift, eV": {"HSE06": -0.58, "r²SCAN": -0.57, "PBEsol": -0.53}, "parts_of_PBEsol's_shift_eV": {"initial_state": -0.45, "final_state": -0.08}, "change_eV": {"HSE06": -0.25, "r²SCAN": -0.24, "PBEsol": -0.22}, "parts_of_PBEsol's_change_eV": {"initial_state": -0.2, "final_state": -0.02}, "size_check_eV": -0.04}], "near_atoms_angstrom": {"O121": [0.0, 0.0, 0.0], "Hf79": [1.22, 0.94, 1.08], "Hf77": [-1.79, -1.03, -0.01], "O183": [-0.49, -2.46, -0.61], "O138": [-2.39, 0.74, -0.76], "O141": [-0.56, 2.14, 1.53], "O120": [1.65, -1.71, 1.36], "O168": [-2.21, -0.28, 1.87], "O100": [0.7, 0.21, 2.94], "O170": [1.71, 2.9, 0.27], "Hf63": [-2.58, 2.15, 0.52], "O167": [3.2, 0.36, 1.18], "Hf58": [-1.23, 0.85, 3.23], "Hf53": [0.73, -3.51, 0.45], "S24": [-1.33, 0.8, -3.54], "Hf88": [0.98, -1.86, 3.34], "O95": [-2.66, -2.68, 1.22]}, "PBEsol's initial-state changes of the near atoms' lines, with no hole, eV": {"O121 1s": -0.71, "Hf79 4f": -0.37, "Hf77 4f": -0.15, "O183 1s": -0.7, "O138 1s": -0.39, "O141 1s": -0.24, "O120 1s": -0.2, "O168 1s": -0.18, "O100 1s": -0.14, "O170 1s": -0.23, "Hf63 4f": -0.32, "O167 1s": -0.16, "Hf58 4f": -0.06, "Hf53 4f": -0.45, "S24 2p": -0.08, "Hf88 4f": -0.13, "O95 1s": -0.2}}], "agreement_of_the_functionals_on_the_changes": {"margin": 0.1, "all methods": {"on_each_atom's_sign": {"agree": 5, "disagree": 0, "too_close_to_tell": 1}, "on_each_pair's_order": {"agree": 14, "disagree": 0, "too_close_to_tell": 1}}, "r²SCAN against HSE06": {"on_each_atom's_sign": {"agree": 5, "disagree": 0, "too_close_to_tell": 1}, "on_each_pair's_order": {"agree": 14, "disagree": 0, "too_close_to_tell": 1}, "mean_difference": -0.0333, "mean_absolute_difference_as_percent_of_the_mean_size": 4.3, "mean_absolute_difference_in_changes_between_atoms_as_percent_of_their_mean_size": 4.3}, "PBEsol against HSE06": {"on_each_atom's_sign": {"agree": 4, "disagree": 0, "too_close_to_tell": 1}, "on_each_pair's_order": {"agree": 9, "disagree": 0, "too_close_to_tell": 1}, "mean_difference": 0.01, "mean_absolute_difference_as_percent_of_the_mean_size": 8.7, "mean_absolute_difference_in_changes_between_atoms_as_percent_of_their_mean_size": 8.3}}, "median minutes for one hole on 32 CPUs, with each functional starting from the last one's orbitals": {"PBEsol": 3.3, "r²SCAN": 4.9, "HSE06": 29.8}, "run_times": ["single points of the ground state in VASP, in PBEsol, then r²SCAN, then HSE06, 3 runs (197 to 198 atoms): 3,137 to 3,383 s each on 32 vCPUs (AMD EPYC, Intel Xeon).", "single points with a core hole in VASP, in PBEsol, then r²SCAN, then HSE06, 15 runs (197 to 198 atoms): 1,527 to 4,309 s each on 32 vCPUs (AMD EPYC, Intel Xeon).", "single points with a core hole and no empty bands in VASP, from PBEsol's ground state, in PBEsol (197 atoms): 320 s on 32 vCPUs (AMD EPYC)."]}